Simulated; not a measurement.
{"formula": "Ca2RhTaO6", "space_group": "P2_1/c", "property": "Bader charges", "method": {"name": "r²SCAN, with Bader's analysis of the density", "program": "our DFT code", "known_error": "In our tests on over 100 crystals, our DFT code's and VASP's mean charges of an element differed by 0.01 e in the median, and by about 0.3 e at most, in perchlorates, where our DFT code's match a calculation with all the electrons."}, "notes": ["A Bader charge is not an oxidation state: in a salt it's usually smaller, and in an alloy it also counts how the atoms share the space.", "Our own script averages the atoms' charges, and gives any maximum of the density on a bond between two like atoms of a non-metal or metalloid to those atoms.", "The values leave out spin–orbit coupling.", "The remaining notes are on the crystal's structure and ground state.", "In our tests on compounds of Rh, Ir, Pd, Pt or Au with oxygen or a halogen, the gap in r²SCAN was typically 30 to 50% narrower than HSE06's, which may itself be too wide."], "structure": {"cell": {"a": 5.423, "b": 5.577, "c": 9.406, "beta": 124.59}, "sites": [["Ca", "4e", 0.2341, 0.0529, 0.7475], ["Rh", "2a", 0, 0, 0], ["Ta", "2d", 0.5, 0, 0.5], ["O", "4e", 0.1602, 0.1994, 0.4549], ["O", "4e", 0.2525, 0.7098, 0.45], ["O", "4e", 0.3466, 0.0283, 0.2535]], "relaxed_in": "r²SCAN", "starting_structure": "a calculated one from the Alexandria database"}, "values": {"mean_charges_e": {"Ca": 1.61, "Rh": 1.42, "Ta": 2.95, "O": -1.26}, "mean_basin_volumes_Å3": {"Ca": 11.3, "Rh": 11.7, "Ta": 8.9, "O": 12.3}}, "ground_state": {"method": "r²SCAN", "program": "our DFT code", "energy_above_hull_meV_per_atom": 2, "magnetic_order": "none"}, "run_times": {"this_property": ["Our DFT code, r²SCAN single point with Bader charges (20 atoms, 168 k-points): 12 s on 16 vCPUs (AMD EPYC)."]}}